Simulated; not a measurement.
{"formula": "BaTb2S4", "space_group": "Pnma", "property": "point defect", "of": {"defect": "interstitial H"}, "method": {"name": "r²SCAN+rVV10 supercell at one k-point, searched from several starting structures in PBEsol, corrected for its size, and set against HSE06's band edges", "program": "VASP 6.6.1, with our DFT code for the band edges and the permittivity, and pydefect 0.10.1 for the correction", "known_error": "Hydrogen's levels were 0.07 eV from measured ones on average in eight semiconductors; formation energies were 0.5 eV off for Schottky and Frenkel pairs, nearly all in halides, and a like calculation of neutral oxygen vacancies was 0.8 eV off."}, "notes": ["Charges from +1 to −1 were calculated, in a supercell of 84 atoms whose images lie 12.1 Å apart. There, at one mean-value k-point, away from Γ, VASP relaxed eleven defect structures with PBEsol, and then, with r²SCAN+rVV10, the best at each charge that the defect held. A relaxation stops, often at its first step in the second functional, once it is predicted to gain under 4 meV more in the first or 8 meV in the second, and that gain is counted. One that runs out of steps may have up to 50 meV left. The size correction (after Kumagai and Oba) uses a static permittivity of 13.7 to 15.5 by axis.", "Only its likeliest places were calculated, so a lower one may have been missed. Only the nearest neighbours are listed, so longer bonds may be left out. HSE06 often makes so wide a gap too narrow, by a few tenths of an eV or, in the widest, by over 2 eV, so levels may lie further from one edge or both than is given, and one just inside the true gap may be missed. The edges' error also passes into the formation energies of charged states, and of those with a shallow or localised carrier.", "The remaining notes are on the crystal's structure and ground state.", "Tb is calculated as trivalent, with its 4f electrons held in the core, so their moment and levels are left out. Its PAW file is pslibrary's, regenerated with an added f projector that was set by agreement with VASP.", "The gap in r²SCAN+rVV10 is usually too narrow, but the 4f levels that are left out, above all Pr's and Tb's, can really lie inside a wide gap, and make the real one narrower still."], "structure": {"cell": {"a": 12.22, "b": 4.044, "c": 14.525}, "sites": [["Ba", "4c", 0.2432, 0.25, 0.1614], ["Tb", "4c", 0.0697, 0.25, 0.392], ["Tb", "4c", 0.0781, 0.25, 0.8979], ["S", "4c", 0.0808, 0.25, 0.5781], ["S", "4c", 0.2916, 0.25, 0.8345], ["S", "4c", 0.3737, 0.25, 0.5229], ["S", "4c", 0.4791, 0.25, 0.2827]], "relaxed_in": "r²SCAN+rVV10", "starting_structure": "a calculated one from the Materials Project"}, "values": {"host_band_gap_eV": 2.58, "stable_charges": [1, -1], "transition_levels": [{"charges": "+1/-1", "above_valence_band_eV": 1.87, "below_conduction_band_eV": 0.71}], "formation_energy_with_fermi_level_at_valence_band_top_eV": {"+1": -0.05, "-1": 3.69}, "formation_energy_with_fermi_level_in_mid_gap_eV": 1.24, "growth_for_these_energies": {"favours_the_defect": "most", "chemical_potentials_from_elements_at_0_K_eV": {"H": -0.71}, "in_equilibrium_with": ["H₂ gas at 1000 K and 1 bar"]}}, "ground_state": {"method": "r²SCAN+rVV10", "program": "our DFT code", "energy_above_hull_meV_per_atom": 0, "magnetic_order_without_4f_moments": "none"}, "notes_on_the_results": {"notes": ["Aligned by the mean electrostatic potential, HSE06's valence-band top lies 0.36 eV below r²SCAN+rVV10's, and its conduction-band bottom 0.18 eV above r²SCAN+rVV10's, whose gap is 2.04 eV with the supercell's settings. The 4f electrons of Tb are held in the core, so any band edge, level or trapping that they would bring is left out. Unless it is said below, a deep level stays put while those edges move, so its depth changes by that edge's shift.", "The level (+1/−1) takes more than one electron at once (negative U), and there the charge 0 lies 0.67 eV higher by a hydrogen-like estimate.", "At a charge of +1, it has 1 S at 1.37 Å. At a charge of −1, it has 2 Tb at 2.18 Å and 1 S at 2.63 Å.", "H₂ is taken as no richer than at 1000 K and 1 bar, and all else is at 0 K. Steam and hydrogen's other gaseous compounds are counted only as solids at 0 K, so in a crystal that hydrogen reduces easily the true formation energy is higher. With the Fermi level less than 0.05 eV above the valence-band top its energy is below zero, so it would form until it had pushed the Fermi level back."]}, "run_times": {"this_property": ["Our DFT code, r²SCAN single point (28 atoms, 12 k-points): 29 s on 4 vCPUs (Intel Xeon).", "Our DFT code, r²SCAN single point (28 atoms, 81 k-points): 12 s on 16 vCPUs (Intel Xeon).", "Our DFT code, r²SCAN single point with band energies (28 atoms, 12 k-points, bands at 45 k-points): 22 s on 16 vCPUs (Intel Xeon).", "Our DFT code, r²SCAN single point with band energies, 2 runs (28 atoms, bands at 4 k-points): 35 s (24 k-points) and 40 s (12 k-points) on 4 vCPUs (Intel Xeon).", "Our DFT code, HSE06 single point (28 atoms, 12 k-points): 2.6 min on 32 vCPUs (Intel Xeon).", "Our DFT code, r²SCAN DFPT Γ-point phonons, permittivity and Born charges with their ground state (28 atoms, 24 k-points, 160-point k-mesh for the field's response in a reduced basis): 34 min on 16 vCPUs (Intel Xeon).", "pydefect, finite-size charge corrections, 11 runs: 2 to 3 s each on 4 vCPUs (AMD EPYC), summing to 29 s.", "Its runs, timed or not, include those on the perfect crystal, and any on an element, but not those behind its hull of competing phases."]}}